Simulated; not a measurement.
{"formula": "Tl2CeDySe4", "space_group": "P2/m", "property": "magnetic ground state among collinear orders", "method": {"name": "r²SCAN+rVV10", "program": "our DFT code", "known_error": "On compounds of Ce, Yb and the actinides in our tests, it told rightly whether a magnet has a net moment or is an antiferromagnet in 29 of 41, and gave moments to 30 of 43 that have no magnetic order. Its competing phases and elements may have used any of our builds. Put on one zero, their energies agreed within 0.13 meV per atom in nine of ten, but about one magnetic run in fifty ended in another state."}, "notes": ["The moments are spins alone, and a site's is that within a sphere whose radius is about 0.4 of its atom's shortest bond.", "Dy is calculated as trivalent, with its 4f electrons held in the core, so their moment and levels are left out. Its PAW file is pslibrary's, regenerated with an added f projector that was set by agreement with VASP.", "r²SCAN leaves the 4f electron of trivalent Ce at the Fermi level, which can make an insulator a metal. A partly filled 4f shell has several states in r²SCAN, and a calculation can end in one that is up to 0.1 eV per atom above the lowest.", "The ground state leaves out spin–orbit coupling, which may narrow or close its gap.", "The moment on Ce is the spin alone, without the orbital moment, which opposes the spin and is usually larger."], "caution": "Some of these results are doubtful; see the notes after them.", "values": {"magnetic_order_without_the_4f_moments_of_Dy": "antiferromagnetic", "kind_of_order_is_decided_in_this_method": false, "net_moment_without_the_4f_moments_of_Dy_μB_per_formula_unit": 0.0, "site_moments_without_the_4f_moments_of_Dy_μB": {"Ce": [1.01, -1.01]}, "list_of_orders": [{"order": "the ground state's order (spins opposed in all of the Ce–Ce pairs at 4.23 Å, none at 7.33 Å and all at 8.04 Å)", "energy_meV_per_magnetic_atom": -0.5}, {"order": "spins opposed in all of the Ce–Ce pairs at 4.23 Å, all at 7.33 Å and none at 8.04 Å", "energy_meV_per_magnetic_atom": -0.3}, {"order": "spins opposed in all of the Ce–Ce pairs at 4.23 Å, none at 7.33 Å and none at 8.04 Å", "energy_meV_per_magnetic_atom": -0.3}, {"order": "spins opposed in none of the Ce–Ce pairs at 4.23 Å, none at 7.33 Å and all at 8.04 Å", "energy_meV_per_magnetic_atom": 0.0}, {"order": "parallel spins", "energy_meV_per_magnetic_atom": 0}]}, "structure": {"cell": {"a": 7.335, "b": 4.226, "c": 8.036, "beta": 107.6}, "sites": [["Tl", "1a", 0, 0, 0], ["Tl", "1e", 0.5, 0.5, 0], ["Ce", "1f", 0, 0.5, 0.5], ["Dy", "1g", 0.5, 0, 0.5], ["Se", "2m", 0.2467, 0, 0.7112], ["Se", "2n", 0.2733, 0.5, 0.2928]], "relaxed_in": "r²SCAN+rVV10", "starting_structure": "a calculated one from the Alexandria database"}, "ground_state": {"method": "r²SCAN+rVV10", "program": "our DFT code", "energy_above_hull_meV_per_atom": 5}, "notes_on_the_results": {"notes": ["By their coarse meshes of k-points, the list's energies can be several meV off.", "The magnetic order is undecided, since the lowest states are too close to rank with confidence. One of them has a net moment of 1.0 μB per formula unit, and the values are for another. Spins are opposed in all of the Ce–Ce pairs at 4.23 Å. The spins form alternating (011) layers, 3.7 Å apart.", "This is the lowest state found from nine collinear starts. The list's distances and energies, per Ce, are from rougher runs with fewer k-points, on the structure relaxed from parallel spins. With the full k-points, and relaxed only where that promised a gain, this state lies 0.5 meV per Ce below parallel spins. Relaxing this order promised next to no gain, so its structure is the one to which the parallel start relaxed. The gap depends on the order: in r²SCAN+rVV10 and on the same k-points, another state, with a net moment of 1.0 μB per formula unit, has a gap that is 0.10 eV narrower. The list leaves out further states, from 0.0 up.", "Its bands and formation energy have no values with spin–orbit coupling, since VASP, which has to add it for this crystal, doesn't find our DFT code's gap, or its lack of one.", "Beside the open 4f shell of trivalent Ce, the gap in r²SCAN+rVV10 usually opens at the 4f levels, and one of this size was typically a third of HSE06's in our tests."]}}